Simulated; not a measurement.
{"material": "amorphous Al₄₃Zr₂₉Hf₂₈ oxide", "family": "amorphous high-κ oxides", "design": {"base": "Al", "second": "Hf", "second_percent": 28, "third": "Zr", "third_percent": 29, "fourth": null, "fourth_percent": 0, "nitrogen": 0}, "nominal_atomic_percent": {"Al": 15.44, "Hf": 10.05, "O": 64.09, "Zr": 10.41}, "method": "One cell of this glass, which learned potentials quenched from the melt and DFT then relaxed. One cell's values scatter about the glass's. Springs kept the hot anions from pairing. So fast a quench leaves more disorder than a real glass has, and the composition may really crystallise or unmix. VASP then calculated the cells in r²SCAN+rVV10 at one k-point, without spin. A cell counts as relaxed if no force is over 0.15 eV/Å. A learned potential proposes how the ions follow a strain or a field, and directions in which it slides are pinned. That can leave one cell's modulus a fifth too high. The moduli are Voigt's averages, an upper bound. Neighbours are counted within 1.32 times the cation's usual distance to its three nearest anions, and their means are over the cations. The mean bond length averages each kind of bond's median. The formation energy is from the elements' crystals and molecules, whose runs had their own cutoff and k-meshes, with no correction. The electrons' responses are plain r²SCAN's. The spectrum is of independent electrons on a finer mesh, with the empty bands raised by HSE06's shift. Tauc's line is fitted where α is 30,000 to 200,000 per cm, and no gap is given where it ends well below the cells' lowest transitions. The index is at 633 nm, from ε∞ in a finite field, with that spectrum's dispersion.", "check_against_measurements": {"summary": "Against measurements on dense films and bulk glasses of oxides and oxynitrides, this method's mean error, and its root-mean-square error in a change, were: density 1% low and 5% (45 cases); Young's modulus 18% low and 21% (29 cases); index 1% high and 3% (34 cases); dielectric constant κ 3% low and 37% (76 cases); Tauc gap 13% low and 23% (31 cases, and 1 with no value). Over amorphous materials of all sorts, they were 1% high and 2% for 50 bond lengths, and 1% high and 13% for 53 coordination numbers. No formation energy or thermal conductivity was compared.", "properties": {"density": {"bar": "met", "least_change_taken_as_resolved": "12%"}, "Young's modulus": {"bar": "missed, with an error in a change of 21% (23% among films), against a bar of 11% and 64% for predicting no change", "least_change_taken_as_resolved": "26%"}, "refractive index": {"bar": "missed, with an error in a change of 4.1% among films, against a bar of 3.5% and 19% for predicting no change", "least_change_taken_as_resolved": "7%"}, "dielectric constant κ": {"bar": "missed, with an error in a change of 37% (45% among films), against a bar of 15% and 90% for predicting no change", "least_change_taken_as_resolved": "57%"}, "Tauc gap": {"bar": "missed, with an error in a change of 23%, against a bar of 9% and 39% for predicting no change", "least_change_taken_as_resolved": "26%"}, "mean bond length": {"bar": "missed, with an error in a change of 2.7% among films, against a bar of 2% and 22% for predicting no change", "least_change_taken_as_resolved": "4%"}, "mean coordination number": {"bar": "missed, with an error in a change of 13% (15% among films), against a bar of 10% and 69% for predicting no change", "least_change_taken_as_resolved": "17%"}}}, "atoms_in_the_cell": {"Al": 14, "Hf": 11, "O": 63, "Zr": 10}, "density_g_per_cm3": 5.965, "youngs_modulus_gpa": 149.195, "mean_coordination": 5.629, "mean_bond_length_angstrom": 2.009, "formation_energy_ev_per_atom": -3.518, "static_dielectric_constant": 14.177, "refractive_index": 1.963, "tauc_gap_ev": 5.512, "bulk_modulus_gpa": 127.974, "shear_modulus_gpa": 57.133, "electronic_dielectric_constant": 3.752, "hse06_gap_between_levels_at_gamma_ev": 5.675, "failures": [], "structure_from_the_learned_potential": {"cubic_cell_side_angstrom": 10.601, "positions_angstrom": {"Al": [[6.394, 5.479, 7.011], [9.589, 7.877, 9.764], [7.409, 8.231, 0.435], [0.887, 4.584, 1.454], [8.938, 0.153, 9.239], [1.474, 4.196, 6.662], [6.348, 0.17, 1.888], [4.984, 3.648, 8.683], [7.621, 2.129, 4.402], [0.211, 6.962, 6.896], [2.302, 5.191, 8.968], [2.752, 2.329, 1.999], [6.773, 2.115, 9.997], [0.071, 2.995, 4.524]], "Hf": [[9.618, 2.151, 1.528], [4.622, 3.385, 5.079], [2.547, 8.371, 5.535], [6.042, 0.721, 7.242], [10.234, 6.451, 3.776], [2.954, 0.586, 4.487], [8.572, 8.678, 6.548], [8.191, 4.693, 0.088], [4.526, 4.461, 1.063], [4.535, 8.209, 1.799], [8.9, 3.037, 7.433]], "O": [[9.867, 0.285, 2.316], [2.628, 4.15, 1.978], [6.121, 6.705, 8.209], [9.494, 10.045, 5.289], [5.109, 4.188, 7.033], [3.606, 2.302, 3.664], [0.043, 1.639, 7.743], [2.384, 0.929, 9.732], [0.96, 8.564, 6.811], [5.181, 1.902, 8.828], [0.994, 2.695, 0.998], [9.521, 10.007, 7.776], [1.066, 1.603, 4.991], [4.168, 2.386, 0.907], [7.358, 9.29, 1.842], [9.543, 7.365, 8.112], [2.747, 4.28, 5.421], [2.962, 6.862, 9.1], [7.133, 0.772, 3.348], [6.13, 6.166, 5.417], [5.031, 10.033, 8.609], [9.701, 4.298, 1.327], [7.871, 2.624, 0.752], [5.754, 7.918, 0.125], [7.745, 1.38, 8.651], [9.999, 8.299, 2.946], [5.886, 7.391, 3.05], [2.499, 8.455, 2.015], [6.482, 4.969, 1.435], [6.535, 3.493, 4.328], [1.48, 9.612, 4.235], [4.166, 8.025, 6.726], [2.52, 10.475, 6.362], [1.26, 5.716, 7.519], [3.5, 8.925, 10.416], [10.431, 3.73, 6.13], [8.538, 5.592, 3.442], [0.642, 4.366, 3.581], [2.144, 0.706, 2.411], [7.546, 8.466, 4.677], [9.529, 7.064, 5.644], [6.299, 0.678, 0.237], [7.671, 1.755, 6.145], [1.334, 6.66, 5.008], [9.365, 3.757, 9.249], [3.883, 4.527, 9.705], [4.775, 1.496, 5.876], [8.381, 9.215, 9.929], [9.208, 2.493, 3.673], [1.103, 6.276, 2.192], [7.852, 4.573, 7.055], [3.758, 6.344, 1.28], [2.028, 3.512, 8.214], [8.477, 6.792, 0.131], [3.668, 7.178, 4.242], [6.482, 3.87, 9.647], [1.282, 5.334, 10.416], [0.378, 8.401, 0.116], [4.691, 10.241, 1.786], [4.572, 4.734, 3.405], [4.24, 9.601, 4.47], [6.678, 9.473, 6.709], [9.962, 1.069, 10.335]], "Zr": [[8.593, 9.673, 3.473], [5.543, 8.135, 5.088], [0.979, 2.184, 9.472], [0.962, 9.659, 2.279], [4.213, 0.301, 10.308], [0.508, 0.073, 6.453], [2.036, 7.278, 0.335], [4.674, 7.969, 8.767], [6.616, 5.492, 3.472], [2.636, 5.545, 3.662]]}}, "structure_relaxed_by_dft": {"cubic_cell_side_angstrom": 10.586, "positions_angstrom": {"Al": [[6.385, 5.468, 6.997], [9.571, 7.874, 9.759], [7.38, 8.216, 0.442], [0.878, 4.577, 1.457], [8.919, 0.153, 9.23], [1.483, 4.181, 6.641], [6.333, 0.178, 1.89], [4.964, 3.641, 8.666], [7.613, 2.129, 4.4], [0.209, 6.937, 6.883], [2.3, 5.182, 8.95], [2.743, 2.322, 1.996], [6.76, 2.111, 9.98], [0.082, 2.99, 4.509]], "Hf": [[9.592, 2.155, 1.533], [4.619, 3.384, 5.062], [2.541, 8.354, 5.521], [6.027, 0.715, 7.242], [10.224, 6.44, 3.769], [2.969, 0.583, 4.476], [8.574, 8.66, 6.552], [8.17, 4.688, 0.081], [4.521, 4.455, 1.06], [4.511, 8.198, 1.842], [8.892, 3.025, 7.414]], "O": [[9.849, 0.286, 2.322], [2.627, 4.146, 1.962], [6.115, 6.687, 8.205], [9.49, 10.03, 5.29], [5.101, 4.177, 7.015], [3.604, 2.304, 3.645], [0.045, 1.652, 7.729], [2.365, 0.944, 9.732], [0.953, 8.542, 6.799], [5.17, 1.899, 8.811], [0.988, 2.684, 1.024], [9.528, 9.989, 7.784], [1.08, 1.605, 4.989], [4.164, 2.383, 0.901], [7.342, 9.282, 1.844], [9.533, 7.351, 8.107], [2.749, 4.28, 5.402], [2.957, 6.85, 9.079], [7.118, 0.776, 3.353], [6.109, 6.15, 5.407], [5.018, 10.019, 8.603], [9.681, 4.294, 1.315], [7.844, 2.629, 0.754], [5.725, 7.902, 0.144], [7.727, 1.374, 8.634], [9.983, 8.288, 2.952], [5.904, 7.385, 3.053], [2.48, 8.44, 2.013], [6.478, 4.97, 1.424], [6.529, 3.487, 4.318], [1.486, 9.601, 4.232], [4.163, 8.007, 6.71], [2.537, 10.437, 6.347], [1.258, 5.697, 7.504], [3.478, 8.912, 10.407], [10.422, 3.728, 6.109], [8.536, 5.568, 3.438], [0.642, 4.355, 3.551], [2.152, 0.696, 2.397], [7.547, 8.451, 4.685], [9.514, 7.045, 5.634], [6.286, 0.675, 0.234], [7.664, 1.752, 6.138], [1.336, 6.642, 4.999], [9.363, 3.734, 9.235], [3.877, 4.527, 9.692], [4.767, 1.497, 5.858], [8.355, 9.203, 9.922], [9.199, 2.486, 3.672], [1.099, 6.272, 2.18], [7.844, 4.566, 7.036], [3.746, 6.338, 1.295], [2.045, 3.503, 8.193], [8.46, 6.786, 0.135], [3.668, 7.193, 4.188], [6.471, 3.863, 9.62], [1.285, 5.316, 10.401], [0.37, 8.407, 0.132], [4.679, 10.23, 1.787], [4.571, 4.727, 3.387], [4.259, 9.59, 4.442], [6.679, 9.458, 6.718], [9.931, 1.078, 10.329]], "Zr": [[8.572, 9.66, 3.477], [5.544, 8.126, 5.09], [0.958, 2.205, 9.462], [0.943, 9.647, 2.269], [4.193, 0.302, 10.305], [0.521, 0.068, 6.446], [2.035, 7.276, 0.329], [4.667, 7.958, 8.758], [6.613, 5.483, 3.458], [2.639, 5.546, 3.635]]}}, "run_times": ["melt and quench on the learned potential PET-MAD-S 1.6 (with VASP's single points, to correct its pressure), 6 runs (98 to 103 atoms): 6,760 to 7,370 s each on 4 vCPUs (AMD EPYC).", "r²SCAN+rVV10 relaxation in VASP, 6 runs (98 to 103 atoms): 265 to 993 s each on 16 vCPUs (AMD EPYC, Intel Xeon).", "r²SCAN response to a field in VASP, 4 runs (98 to 103 atoms): 1,539 to 1,881 s each on 16 vCPUs (AMD EPYC).", "r²SCAN+rVV10 force constants in VASP, 4 runs (98 to 103 atoms): 741 to 1,002 s each on 16 vCPUs (AMD EPYC).", "r²SCAN+rVV10 elastic constants in VASP, 6 runs (98 to 103 atoms): 986 to 1,410 s each on 16 vCPUs (AMD EPYC).", "HSE06 levels in VASP, 4 runs (98 to 103 atoms): 211 to 285 s each on 16 vCPUs (AMD EPYC).", "r²SCAN optical spectrum in VASP, 4 runs (98 to 103 atoms): 748 to 1,003 s each on 16 vCPUs (AMD EPYC)."]}